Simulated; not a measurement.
{"step": "SiH* → H* + Si*", "covered_by": "Cl*, 6 in the cell, or 4.4 a nm²", "face": "Mo₃Si(110)", "about": "Part of a network of reactions for the thermal atomic layer deposition of Mo3Si on itself. The slab was cut from the crystal at rev-vdW-DF2's lattice (a = 4.891 Å), and is 6.7 Å thick, with its lowest 44% of atoms held and Si outermost. In rev-vdW-DF2 it had the lowest surface energy of 15 endings of 5 low-index faces that aren't polar, each in its smallest cell, at chemical potentials midway between those of the film's equilibria with its two neighbouring solids. In rev-vdW-DF2's tests of this slab with Cl, CO and an adatom, a finer k-mesh than the energies' moved an energy of adsorption by up to 0.008 eV (0.5%), a wider cell (where the site was the same) by 0.005 eV (0.3%), and more held layers by 0.05 eV (3.1%), where the percentages are of those energies' mean size.", "method": "Plane-wave PAW DFT in our DFT code. rev-vdW-DF2 made the structures and vibrations, from starts that learned potentials proposed, and r²SCAN+rVV10, optB88-vdW and RPBE are single points on those structures. optB88-vdW is close kin to rev-vdW-DF2, so their agreement shows little. RPBE has no dispersion, so it binds large fragments too weakly, to the slab and to each other. A star marks what is adsorbed. Energies are electronic, with no zero-point energy unless they say so. PET-MAD ran with D3 dispersion. The slab is Mo48Si24, with its lowest 32 atoms held, in a cell of 1.35 nm² by 22.5 Å, with a dipole correction. Its k-mesh is 2×2 shifted for structures and 3×3 shifted for energies, which are extrapolated from a Gaussian smearing of 0.2 eV. Each energy had a search for lower electronic states. rev-vdW-DF2's also tested for a magnet, and the other methods have spin only where it found one. In a bond or a structure the slab's atoms are marked (s) and the layer's (l), and z is from the slab's highest atom under the layer alone. Atoms count as bonded within 1.22 times the sum of their covalent radii plus 0.1 Å, and hollows of different stacking aren't told apart. Wavenumbers are with the slab held still, so by the reduced mass the stretch of a bond to one of its atoms is too low, by up to about half where that atom is much the lighter. The layer is held still too, so the stretch of a heavy atom's bond to one of its light atoms can be several times too low. The layer's copies are spectators, and whatever the equation names is added to them. Every structure has that same count, which stay whole on the slab but are arranged anew, and its energy is taken against the layer alone, as its own search arranged it, which needn't be the lowest way. What is added can squeeze the spectators into the rest of a small cell, which can cost more than on a wide face at this coverage. Only a metal atom that is added, bare or in a complex, may bond to spectators, and not if one of its ligands is their like. Any other bond to one counts as another species, and so as another step. Whether such a layer would form, or last at a process's temperature, isn't tested here. Each reactant and product is at its lowest found, in a cell of its own with the whole layer.", "the_layer_alone_in_rev-vdW-DF2": {"copies_by_their_bonds": {"Cl to 1 Mo and 1 Si": 6}}, "search": "The learned potential PET-MAD began 18 scans and 40 guesses with the bonds half made, tried tops in 80 further arrangements of the spectators, and refined the lowest. DFT tried 3 of its lowest paths, and a lower one may exist. Moves between sites, of the spectators too, are taken to be faster than the step.", "known_errors": ["Against 15 barriers of small molecules on Ru, Rh, Ir and NiAl, derived from measurements (three are those of functionals that match molecular beams, one of them RPBE), the mean absolute error was 0.41 eV (46% of the mean size) in rev-vdW-DF2, 0.50 (55%) in r²SCAN+rVV10, 0.35 (39%) in optB88-vdW and 0.16 (18%) in RPBE. On average rev-vdW-DF2 put the 7 from the gas 0.56 eV (77%) too low, the 5 splittings on the surface 0.29 eV (31%) too low and the 3 recombinations 0.28 eV (22%) too high. In rev-vdW-DF2, 29 differences between them of over 0.2 eV (0.87 on average) were 58% off, and 86% had the right sign. So rev-vdW-DF2 missed our pass mark (0.2 eV and 25%, with differences under 50% off and 85% right in sign). RPBE met it. Trends between faces are barely tested. No measured case had a halogen, a precursor or a large ligand, or was on Mo or a silicide.", "That check is of clean faces. Among spectators only two values were checked, water's binding among O on Ru and CO's barrier to burning among O on Rh (with 0.44 of a layer, against the measured 0.5), and the mean absolute error was 0.18 eV (20% of the mean size) in rev-vdW-DF2, 0.33 (37%) in r²SCAN+rVV10, 0.18 (21%) in optB88-vdW and 0.27 (30%) in RPBE. These are too few for a pass.", "A lower arrangement may exist. A fragment that is no step's reactant has seldom had such a start.", "Of 161 random states and tops on covered faces, a search twice as long from another seed found one lower by over 0.1 eV for 29 (18%), by 1.12 eV at most, and only a higher one for 25. It found one for 1 of the 2 that had none.", "In 14 random cases with no spin in the narrower cells, VASP's r²SCAN+rVV10 gave the saddles' heights over their two ends within 0.008 eV of this program's on average (1.0% of their mean size), and 0.04 eV at worst."], "outcome": "The top is a saddle that was converged on DFT's forces, with a negative curvature along its mode. DFT relaxations from its two sides gave the structures before and after it. Those could stop at 0.05 eV/Å, so either may be a shelf and no true minimum.", "top_above_the_reactants_eV": {"covered": {"rev-vdW-DF2": 0.44, "r²SCAN+rVV10": 0.53, "optB88-vdW": 0.47, "RPBE": 0.5, "range": "0.09 eV, 19% of their mean size (0.09 eV without RPBE)"}}, "top_above_the_products_eV": {"covered": {"rev-vdW-DF2": 0.22, "r²SCAN+rVV10": 0.22, "optB88-vdW": 0.21, "RPBE": 0.27, "range": "0.06 eV, 26% of their mean size (0.01 eV without RPBE)"}, "clean": {"rev-vdW-DF2": 0.27, "r²SCAN+rVV10": 0.35, "optB88-vdW": 0.21, "RPBE": 0.21}}, "reaction_energy_eV": {"covered": {"rev-vdW-DF2": 0.22, "r²SCAN+rVV10": 0.31, "optB88-vdW": 0.26, "RPBE": 0.23, "range": "0.09 eV, 35% of their mean size (0.09 eV without RPBE)", "signs": "agree"}}, "rise_of_the_top_from_the_clean_face_eV": {"rev-vdW-DF2": -0.02, "r²SCAN+rVV10": -0.07, "optB88-vdW": -0.06, "RPBE": 0.04, "range": "0.11 eV, of values near zero (0.05 eV without RPBE)", "signs": "differ, but only by RPBE's"}, "rates": {"about": "By transition-state theory, at kT/h over the highest in free energy of the top and the two sides, with no tunnelling, diffusion or count of equivalent paths. Where two fragments meet, a constant is per site, and is to be multiplied by both coverages. The adsorbate's atoms vibrate harmonically on a rigid slab, with imaginary modes and those under 50 cm⁻¹ raised to that, which understates the entropy of what is loosely bound. They leave out the layer's own vibrations and the entropy of its arrangements.", "°C": [200, 300, 400], "forward": {"rev-vdW-DF2_zero_point_change_to_the_top_eV": -0.07, "rev-vdW-DF2_prefactor_over_the_top_at_300_°C_per_s": "1.5e+13", "log10_rate_constant_per_s": {"rev-vdW-DF2": [9.1, 9.9, 10.4], "r²SCAN+rVV10": [8.1, 9.1, 9.7], "optB88-vdW": [8.9, 9.7, 10.2], "RPBE": [8.5, 9.4, 10.0], "range": [1.0, 0.8, 0.7], "range_without_RPBE": [1.0, 0.8, 0.7]}}, "backward": {"rev-vdW-DF2_zero_point_change_to_the_top_eV": -0.04, "rev-vdW-DF2_prefactor_over_the_top_at_300_°C_per_s": "9.4e+12", "log10_rate_constant_per_s": {"rev-vdW-DF2": [11.0, 11.4, 11.6], "r²SCAN+rVV10": [10.9, 11.3, 11.6], "optB88-vdW": [11.1, 11.5, 11.7], "RPBE": [10.5, 11.0, 11.3], "range": [0.6, 0.5, 0.4], "range_without_RPBE": [0.2, 0.2, 0.1]}}}, "in_rev-vdW-DF2": {"apart": {"SiH*": "Si to 2 Mo and 2 Si", "H*": "H to 1 Mo", "Si*": "Si to 3 Mo and 3 Si"}, "along_the_path": {"before": {"eV_against_the_top_on_the_structures_mesh": -0.23, "parting_Si1–H2_Å": 1.69, "bonded": "Si to 2 Mo and 2 Si; H to 1 Mo"}, "top": {"eV_against_the_top_on_the_structures_mesh": 0.0, "parting_Si1–H2_Å": 2.33, "bonded": "Si to 2 Mo and 2 Si; H to 1 Mo"}, "after": {"eV_against_the_top_on_the_structures_mesh": -0.05, "parting_Si1–H2_Å": 2.77, "bonded": "Si to 2 Mo and 2 Si; H to 1 Mo and 1 Si"}}, "at_the_top": {"bonds_to_the_slab_Å": {"Si1–Si(s)": [2.54, 2.57], "Si1–Mo(s)": [2.62, 2.67], "H2–Mo(s)": [1.77]}, "bader_charge_e": -0.26, "bader_charges_e": {"Si1": 0.03, "H2": -0.29}, "work_function_eV": {"the_layer_alone": 5.11, "with_it": 5.11}, "wavenumbers_cm-1": "545i 134 149 267 512 1654", "to_the_nearest_spectators_Å": ["H2–Cl(l) 3.10", "H2–Cl(l) 3.89", "Si1–Cl(l) 4.97"], "structure_Å": "Si1 0.00 0.00 1.52; H2 -1.01 2.05 1.09; Mo(s) 0.39 -1.46 -0.61; Mo(s) -0.47 1.62 -0.54; Si(s) -1.97 -0.60 -0.01; Si(s) 1.91 0.69 -0.01; Cl(l) -3.13 4.24 1.69; Cl(l) -4.81 1.40 1.68; Cl(l) 4.79 -1.32 1.66"}}, "run_times": ["a search for a fragment's layers with the learned potential PET-MAD (92 atoms): 3,029 s on 16 vCPUs (AMD EPYC).", "anneals by molecular dynamics, and relaxations with a learned potential, and not DFT (78 atoms): 100 s on one shared H100.", "relaxations with a learned potential, and not DFT (78 atoms): 1 s on one shared H100.", "rev-vdW-DF2 relaxation of a slab in our DFT code, 4 runs (78 atoms): 60 to 77 s each on 16 vCPUs (AMD EPYC).", "rev-vdW-DF2 single point on a slab in our DFT code, with a search for lower electronic states, 3 runs (78 to 80 atoms): 28 to 454 s each on 16 vCPUs (AMD EPYC, Intel Xeon).", "a search for a fragment's poses with the learned potential PET-MAD (74 atoms): 130 s on 16 vCPUs (AMD EPYC).", "a search for a step's saddles with the learned potential PET-MAD, 2 runs (74 to 80 atoms): 547 to 851 s each on 16 vCPUs (AMD EPYC).", "a search for a fragment's poses among spectators with the learned potential PET-MAD (80 atoms): 223 s on 16 vCPUs (AMD EPYC).", "rev-vdW-DF2 search for a saddle and its ends in our DFT code, with the learned potential PET-MAD choosing the steps (80 atoms): 752 s on 16 vCPUs (AMD EPYC).", "r²SCAN+rVV10 single point on a slab in our DFT code, with a search for lower electronic states, 2 runs (78 to 80 atoms): 134 to 205 s each on 16 vCPUs (AMD EPYC).", "optB88-vdW single point on a slab in our DFT code, with a search for lower electronic states, 2 runs (78 to 80 atoms): 53 to 61 s each on 16 vCPUs (AMD EPYC).", "RPBE single point on a slab in our DFT code, with a search for lower electronic states, 2 runs (78 to 80 atoms): 44 to 48 s each on 16 vCPUs (AMD EPYC).", "rev-vdW-DF2 force constants of an adsorbate by finite differences in our DFT code (80 atoms): 176 s on 16 vCPUs (Intel Xeon)."]}